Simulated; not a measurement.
{"formula": "Hf3CPN", "space_group": "P-3m1", "property": "plasma frequency and Fermi velocity", "method": {"name": "r²SCAN", "program": "The DFT code and BoltzTraP2 26.3.1", "known_error": "In our tests on 28 metals, its plasma frequencies missed the measured ones by 13% in the median and were mostly too high, most of all in the magnets Fe and FeSn, at 1.7 and 2.6 times the measured."}, "notes": ["BoltzTraP2 interpolated the bands from 2327 irreducible k-points. The sums over the Fermi surface are at 300 K, without spin–orbit coupling. The plasma frequency is Drude's, unscreened. All electrons are taken to have one mean free path λ, which isn't calculated. Correlations that make electrons heavier are left out."], "structure": {"cell": {"a": 3.349, "c": 17.15}, "sites": [["Hf", "1a", 0, 0, 0], ["Hf", "1b", 0, 0, 0.5], ["Hf", "2d", "1/3", "2/3", 0.1459], ["Hf", "2d", "1/3", "2/3", 0.3516], ["C", "2d", "1/3", "2/3", 0.5796], ["P", "2c", 0, 0, 0.2457], ["N", "2d", "1/3", "2/3", 0.9265]], "relaxed_in": "r²SCAN", "starting_structure": "a calculated one from the Open Quantum Materials Database"}, "values": {"plasma_frequency_eV": 3.36, "rms_fermi_velocity_1e5_m_per_s": 4.98, "resistivity_times_mean_free_path_1e-16_ohm_m2": 22.5, "lowest_plasma_frequency_eV": 1.68, "highest_plasma_frequency_eV": 3.94, "resistivity_times_mean_free_path_along_best_axis_1e-16_ohm_m2": 16.4, "resistivity_times_mean_free_path_along_worst_axis_1e-16_ohm_m2": 86.6}, "ground_state": {"method": "r²SCAN", "program": "dft", "energy_above_hull_meV_per_atom": 112, "magnetic_order": "none"}, "notes_on_the_results": {"notes": ["The plasma frequency is 3.94 eV in the ab plane and 1.68 along c, with a root mean square of 3.36. On their own k-mesh, these sums have 0.24 states per eV and atom at the Fermi level.", "The resistivity times λ is 16.4 × 10⁻¹⁶ Ω m² in the ab plane and 86.6 along c, with a harmonic mean of 22.5."]}, "run_times": {"this_property": ["r²SCAN single point with band energies (12 atoms, 288 k-points, bands at 62 k-points): 25 s on 4 vCPUs (Intel Xeon).", "r²SCAN single point with band energies, 9 runs (12 atoms, 288 k-points): from 11 s (bands at 320 k-points) to 58 s (bands at 1,057 k-points) on 16 vCPUs, summing to 4.4 min.", "BoltzTraP2, band interpolation and Boltzmann transport, 5 runs (12 atoms, 6 bands): from 7 s (62 irreducible k-points) to 33 s (2,327 irreducible k-points) on 4 vCPUs (Intel Xeon), summing to 70 s.", "Together these used 76 vCPU-minutes."]}}